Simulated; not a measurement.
{"formula": "NaTlFeCl5", "space_group": "C2/c", "property": "Bader charges", "method": {"name": "r²SCAN+U+rVV10 (U = 2.5 eV on Fe), with Bader's analysis of the density", "program": "our DFT code", "known_error": "In our tests on over 100 crystals, our DFT code's and VASP's mean charges of an element differed by 0.01 e in the median, and by about 0.3 e at most, in perchlorates, where our DFT code's match a calculation with all the electrons."}, "notes": ["Sites are numbered by element in the order of the structure's list, and are given only where an element's atoms differ by 0.05 e or more.", "A Bader charge is not an oxidation state: in a salt it's usually smaller, and in an alloy it also counts how the atoms share the space.", "Our own script averages the atoms' charges, and gives any maximum of the density on a bond between two like atoms of a non-metal or metalloid to those atoms.", "The values leave out spin–orbit coupling.", "The remaining notes are on the crystal's structure and ground state.", "In our tests on five chlorides and bromides, the gap in r²SCAN with a U was up to 1.5 eV too narrow.", "r²SCAN+U+rVV10 can choose the wrong magnetic order, or give one to a crystal that really has none."], "values": {"mean_charges_e": {"Na": 0.88, "Tl": 0.78, "Fe": 1.62, "Cl": -0.66}, "charges_of_unlike_sites_e": {"Cl1": -0.78, "Cl2": -0.63, "Cl3": -0.62}, "mean_basin_volumes_Å3": {"Na": 9.4, "Tl": 32.7, "Fe": 11.4, "Cl": 34.8}}, "structure": {"cell": {"a": 9.02, "b": 12.102, "c": 9.146, "beta": 113.69}, "sites": [["Na", "4a", 0, 0, 0], ["Tl", "4e", 0, 0.3278, 0.25], ["Fe", "4e", 0, 0.6764, 0.25], ["Cl", "4e", 0, 0.0939, 0.25], ["Cl", "8f", 0.121, 0.2178, 0.6327], ["Cl", "8f", 0.1716, 0.4269, 0.9433]], "relaxed_in": "r²SCAN+U+rVV10 (U = 2.5 eV on Fe)", "starting_structure": "a calculated one from the Alexandria database"}, "ground_state": {"method": "r²SCAN+U+rVV10", "program": "our DFT code", "energy_above_hull_meV_per_atom": 52, "magnetic_order": "antiferromagnetic"}, "run_times": {"this_property": ["Our DFT code, r²SCAN+U+rVV10 single point with Bader charges (32 atoms, 48 k-points, spin-polarised): 64 s on 16 vCPUs (AMD EPYC)."]}}